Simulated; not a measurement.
{"formula": "VSb2", "space_group": "I4/mcm", "property": "Mössbauer parameters", "of": {"nucleus": "121Sb"}, "method": {"name": "r²SCAN", "program": "dft", "known_error": "In our tests its isomer shifts missed 16 measured ones by 0.5 mm/s on average, and its quadrupole couplings missed 83 measured ones of various elements, three of them Sb's, by 10% in the median."}, "notes": ["The parameters are for atoms at rest. Velocities are for the γ ray of 37.13 keV. The coupling is eQVzz, for the ground level's tabulated quadrupole moment Q of −543 mb (Stone, IAEA, INDC(NDS)-0833, 2021).", "The hyperfine field rests on the calculated magnetic order, leaves out its orbital and dipolar parts, and isn't given as a value. At Sb in Pd₂MnSb it was 15% too large (Phys. Rev. C 13, OSTI 7362589).", "The isomer shift is against InSb, from the density at the nucleus by a straight line that is fitted to the measured shifts of 16 sites. In our tests that line put InSb itself at +0.47 mm/s, and not at zero. How well it ranks similar crystals hasn't been tested.", "Spin–orbit coupling is left out, which can move the gradients at and beside Sb. In our tests it moved some heavy elements' by next to nothing, and Bi's in Bi₂Se₃ by over half.", "The gradients are those of the magnetic state, whose order, uneven filling of the orbitals or slight distortion can give a site a gradient or an asymmetry that the structure's symmetry forbids.", "The remaining notes are on the crystal's structure and ground state.", "A real form can lie above another if it is made at high pressure or temperature. DFT can also misrank two forms, as r²SCAN puts rutile above anatase, and hcp Co above bcc.", "r²SCAN can give a metal moments that are too large, or that the real one lacks, and can choose the wrong order.", "r²SCAN's large moments on V made several metals' volumes over 5% too large in our tests."], "caution": "The crystal's structure or ground state is in some doubt; see the notes after the results.", "values": {"sites": {"Sb": {"isomer_shift_mm_per_s": -0.98, "quadrupole_coupling_mm_per_s": -4.44, "Vzz_1e21_V_per_m2": 10.1, "asymmetry": 0.48, "Vzz_axis": "at right angles to c (towards a neighbouring Sb)", "contact_hyperfine_field_T": null}}}, "structure": {"cell": {"a": 6.542, "c": 5.999}, "sites": [["V", "4a", 0, 0, 0.25], ["Sb", "8h", 0.1546, 0.6546, 0]], "relaxed_in": "r²SCAN", "starting_structure": "a measured one from the Crystallography Open Database"}, "ground_state": {"method": "r²SCAN", "program": "dft", "energy_above_hull_meV_per_atom": 105, "magnetic_order": "antiferromagnetic"}, "notes_on_the_results": {"notes": ["At Sb the calculation gives a contact hyperfine field of zero.", "By Löwdin's projections, Sb's valence shell holds 1.73 s and 3.43 p electrons, of which the p orbital along the axis of Vzz holds 1.03 electrons, and the two across it 1.20 each on average. These counts move charge from anions to cations, so they compare only between sites with like neighbours, and to about 0.03 electron. In our tests an imbalance of under 0.2 electron followed the gradient poorly. In a few test crystals an s electron was worth about −19 mm/s of shift, and a p electron +1.", "The remaining notes are on the crystal's structure and ground state.", "Its volume ends 6% larger and its cell's c ends 6% longer than in the measured structure from which it began, which is beyond the usual error.", "Another structure of this formula, one built by analogy with a form of CrSb₂, in space group Pnnm, lies 50 meV per atom below the crystal."]}, "run_times": {"this_property": ["r²SCAN single point with electric field gradients, 2 runs (12 atoms, spin-polarised): 25 s (360 k-points) and 32 s (686 k-points) on 16 vCPUs (AMD EPYC).", "r²SCAN single point (12 atoms, 360 k-points, spin-polarised): 25 s on 16 vCPUs (AMD EPYC).", "Together these used 22 vCPU-minutes."]}}